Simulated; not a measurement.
{"formula": "Ba6Pt2NBr3", "space_group": "C2/m", "property": "optical response and colour of a metal", "method": {"name": "r²SCAN+rVV10", "program": "dft", "known_error": "In our tests on 21 metals, its reflectance near 633 nm missed the measured one by 4 percentage points in the median, but by 19 to 28 in copper, TiN and AuAl₂, and in an earlier test by 38 in VN."}, "notes": ["The spectrum is that of independent particles, without local fields or spin–orbit coupling. The free electrons' damping isn't calculated, but taken as 0.1 eV. The transitions between bands are smeared by 0.1 eV, and their lifetimes, which would smooth peaks and dips, are left out.", "A reflectance is a flat surface's at normal incidence, and the colour is that of its mirror reflection in daylight. They and ε are means over polarisations. The film is free-standing and has that mean ε, and the sunlight is AM1.5G. The sphere is far smaller than the wavelength, and a value for a range is a mean over photon energy.", "The lowest plasmon is taken as the first energy at which ε₁ rises through zero with an ε₂ under 2, or under 5 if that zero is sharp. The strongest peak of energy loss can lie far higher."], "structure": {"cell": {"a": 7.59, "b": 13.147, "c": 8.329, "beta": 107.68}, "sites": [["Ba", "4i", 0.2329, 0, 0.7961], ["Ba", "8j", 0.2189, 0.1509, 0.201], ["Pt", "4g", 0, 0.3342, 0], ["N", "2a", 0, 0, 0], ["Br", "2d", 0, 0.5, 0.5], ["Br", "4h", 0, 0.1731, 0.5]], "relaxed_in": "r²SCAN+rVV10", "starting_structure": "a calculated one from the Alexandria database"}, "values": {"unscreened_plasma_energy_of_free_electrons_eV": 1.07, "least_unscreened_plasma_energy_over_polarisations_eV": 0.96, "polarisation_of_plasmon_and_onset": "in the direction in which the crystal conducts best", "lowest_plasmon_eV": 0.99, "interband_onset_eV": null, "width_of_clear_window_above_plasmon_eV": 0.0, "reflectance_percent": {"450 nm": 22, "550 nm": 21, "633 nm": 17, "650 nm": 16}, "permittivity_at_633_nm": {"ε1": 5.8, "ε2": 0.78}, "interband_ε2": {"0.5 eV": 27, "0.75 eV": 5.3, "1 eV": 2.9, "1.25 eV": 1.8, "1.5 eV": 1.3, "2 eV": 0.96, "3 eV": 2.6, "5 eV": 5.4}, "colour_CIELAB": {"L*": 52, "a*": 0, "b*": -3, "C*": 3}, "sunlight_absorbed_by_an_opaque_piece_percent": 77, "daylight_through_a_10_nm_film_percent": 75, "width_of_hyperbolic_range_eV": 0.0, "absorption_of_a_small_sphere_in_water_um2_per_um3": {"400 to 700 nm": 4.9, "700 to 1350 nm": 9.2}, "mean_interband_ε2_from_800_to_2500_nm": 5.1}, "ground_state": {"method": "r²SCAN+rVV10", "program": "dft", "energy_above_hull_meV_per_atom": 31, "magnetic_order": "none"}, "notes_on_the_results": {"notes": ["The free electrons' plasma energy is 1.07 eV (1.2 at 52° from c, 1.1 along b and 1.0 at 35° from a). The plasmon is given for light polarised in the direction in which the crystal conducts best. That polarisation's ε₁ first rises through zero at 0.17 eV, but with an ε₂ of 62 that is too damped to count as a plasmon. The lowest zero that is sharp, or has little loss, is the plasmon at 0.99 eV.", "Up to 8 eV, the mean ε₂ of the transitions between bands has local peaks of 2.8 at 2.3 eV, 10 at 3.4 eV and 4.6 at 6.4 eV. For light polarised in the direction in which the crystal conducts best, the ε₂ of the transitions between bands is already over 1 at 0.3 eV, the lowest energy that is looked at, so no onset is given. But it falls under 1 higher up. Counting only energies below 5 eV, it stays there longest from 1.42 eV, and that stretch ends at 2.05 eV. It is over 1 at the plasmon, so no clear window, in which it would stay under 1, opens there.", "Between 0.5 and 5 eV, a small sphere of it in water absorbs with its most prominent peak at 0.91 eV, where its cross-section for each volume is 23 μm² per μm³ and ε is −2.6 + 3.1i for the polarisation that absorbs most. By 5 eV that cross-section has risen further, to 52. The sphere's plasmon needs ε₁ near −3.5 and a small ε₂.", "From 0.77 eV to 1.17 eV, ε₁ is negative for one polarisation and positive for another, and that is the widest of several such stretches. But to count as hyperbolic it has to be larger in size than ε₂ in both, and no such range is 0.05 eV wide. Within that stretch it comes nearest at 1.02 eV, where ε is −1.8 + 3.3i along b and 1.1 + 2.1i nearly perpendicular to the ab plane."]}, "run_times": {"this_property": ["r²SCAN+rVV10 single point with independent-particle optics (12 atoms, 160 k-points, 80-point k-mesh for the optics, 208 bands, k·p interpolation between the k-points): 2.2 min on 16 vCPUs (Intel Xeon)."]}}